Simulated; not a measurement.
{"formula": "Ag3Bi3SnSe8", "space_group": "R-3m", "property": "Mössbauer parameters", "of": {"nucleus": "119Sn"}, "method": {"name": "r²SCAN+rVV10", "program": "dft", "known_error": "In our tests its isomer shifts missed 27 measured ones by 0.12 mm/s on average, and its splittings were typically a quarter off, and too large for tin(II)."}, "notes": ["The parameters are for atoms at rest. Velocities are for the γ ray of 23.87 keV. The splitting has the sign of eQVzz, for the excited level's tabulated quadrupole moment Q of −132 mb (Stone, IAEA, INDC(NDS)-0833, 2021).", "The isomer shift is against CaSnO₃ or SnO₂, from the density at the nucleus by a straight line that is fitted to the measured shifts of 27 sites. How well it ranks similar crystals hasn't been tested.", "Spin–orbit coupling is left out, which can move the gradients at and beside Bi and Sn. In our tests it moved some heavy elements' by next to nothing, and Bi's in Bi₂Se₃ by over half.", "The remaining notes are on the crystal's structure and ground state.", "r²SCAN+rVV10 puts Cu's and Ag's filled d levels too high, so such a compound's gap is typically 0.6 to 1.1 eV too narrow, and can close."], "structure": {"cell": {"a": 8.208, "c": 19.684}, "sites": [["Ag", "9d", 0.5, 0, 0.5], ["Bi", "9e", 0.5, 0, 0], ["Sn", "3a", 0, 0, 0], ["Se", "6c", 0, 0, 0.2458], ["Se", "18h", 0.1549, 0.8451, 0.0832]], "relaxed_in": "r²SCAN+rVV10", "starting_structure": "a calculated one from the Alexandria database"}, "values": {"sites": {"Sn": {"isomer_shift_mm_per_s": 1.46, "quadrupole_splitting_mm_per_s": 0.09, "Vzz_1e21_V_per_m2": -1.03, "asymmetry": 0, "Vzz_axis": "along c"}}}, "ground_state": {"method": "r²SCAN+rVV10", "program": "dft", "energy_above_hull_meV_per_atom": 5, "magnetic_order": "none"}, "notes_on_the_results": {"notes": ["By Löwdin's projections, Sn's valence shell holds 1.30 s and 2.06 p electrons, of which the p orbital along the axis of Vzz holds 0.69 electrons, and the two across it 0.69 each on average. These counts move charge from anions to cations, so they compare only between sites with like neighbours, and to about 0.03 electron. In our tests an imbalance of under 0.2 electron followed the gradient poorly. In a few test crystals an s electron was worth about +3.6 mm/s of shift, and a p electron −0.4."]}, "run_times": {"this_property": ["r²SCAN+rVV10 single point with electric field gradients, 2 runs (15 atoms): 17 s (6×6×6 k-mesh) and 24 s (8×8×8 k-mesh) on 16 vCPUs (AMD EPYC).", "r²SCAN+rVV10 single point (15 atoms, 6×6×6 k-mesh): 24 s on 16 vCPUs (AMD EPYC).", "Together these used 17 vCPU-minutes."]}}